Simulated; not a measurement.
{"series": "A molecule breaks one of a surface atom's bonds (the etchant: HF; the proton's relay: a group of the surface; the surface: amorphous SiO₂ with 4.1 OH per nm²; the site: 3; the atom's end groups at first: F; the kind of bond: one to the solid; the earlier steps' gas: HF)", "what_changes": "the number of earlier steps on that atom", "about": "These values are gathered from the members' own records, and the series may have further members that aren't given here. A pair of members is compared in the methods that have both. The methods disagree on it if two put it in opposite orders, each by more than any stated margin, and it's otherwise too close to tell if one is within that margin. Signs are counted likewise. A percentage is null where the mean size is within the margin. Agreement between methods doesn't show that they're right.", "quantities": [{"quantity": "the barrier from the lowest earlier minimum on the surface to the saddle, in eV", "methods_and_checks": ["Plane-wave PAW DFT on slabs in the DFT code, with no zero-point terms. A learned potential proposed the structures, r²SCAN+rVV10 converged them, and any other method is a single point on those. Where 17 saddles from the same search were set against experiments, mostly for small molecules on silicon and metals, r²SCAN+rVV10's energy from the gas was off by 0.38 eV on average (70% of their mean size), and too low in 16. Against seven measured activation energies of eliminations from silanes, halodisilanes and germanes in the gas, r²SCAN+rVV10 with zero-point terms was off by 0.18 eV on average (8%), and missed our mark on the changes between like reactions (0.28 eV off, or about 100% of their mean size). On those molecules ωB97M-V (7%) and CCSD(T) (5%) met our marks. The highest step of one atom's removal didn't predict the measured activation energies of eight whole etches of Si and SiO₂, and missed our mark. Three of those, all by halogens or their atoms, had a stage for which no path to a stable product was found, and the other five were off by 0.8 eV on average (about 80%). RPBE has no dispersion term, so can put a state that dispersion binds, as it does a large adsorbed molecule, far too high. The methods' agreement is therefore also counted without it. A value “on a cluster” is a hybrid's on the slab, corrected to the named method on a cluster that is cut from it, and so isn't independent of that hybrid's."], "members": [{"member": "0, (*O)₃SiF, bond to *O (a back bond)", "note": "Its own record lists a doubt.", "r²SCAN+rVV10": 1.66, "CCSD(T) on a cluster": 1.79, "HSE06-D3(BJ)": 1.76, "rev-vdW-DF2": 1.63, "RPBE": 1.88, "ωB97M-V": 1.66}, {"member": "1, (*O)₂SiF₂, bond to *O (a back bond)", "note": "Its own record lists a doubt.", "r²SCAN+rVV10": 1.75, "CCSD(T) on a cluster": 1.93, "HSE06-D3(BJ)": 1.88, "rev-vdW-DF2": 1.76, "RPBE": 1.97, "ωB97M-V": 1.78}], "agreement": {"margin": 0.03, "all methods but CCSD(T) on a cluster and RPBE": {"on_each_member's_sign": {"agree": 2, "disagree": 0}, "on_each_pair's_order": {"agree": 1, "disagree": 0}}, "all methods": {"on_each_member's_sign": {"agree": 2, "disagree": 0}, "on_each_pair's_order": {"agree": 1, "disagree": 0}}, "HSE06-D3(BJ) against r²SCAN+rVV10": {"on_each_member's_sign": {"agree": 2, "disagree": 0}, "on_each_pair's_order": {"agree": 1, "disagree": 0}, "mean_difference": 0.115, "mean_absolute_difference_as_percent_of_the_mean_size": 6.7, "mean_absolute_difference_in_changes_between_members_as_percent_of_their_mean_size": 33.3}, "rev-vdW-DF2 against r²SCAN+rVV10": {"on_each_member's_sign": {"agree": 2, "disagree": 0}, "on_each_pair's_order": {"agree": 1, "disagree": 0}, "mean_difference": -0.01, "mean_absolute_difference_as_percent_of_the_mean_size": 1.2, "mean_absolute_difference_in_changes_between_members_as_percent_of_their_mean_size": 44.4}, "ωB97M-V against r²SCAN+rVV10": {"on_each_member's_sign": {"agree": 2, "disagree": 0}, "on_each_pair's_order": {"agree": 1, "disagree": 0}, "mean_difference": 0.015, "mean_absolute_difference_as_percent_of_the_mean_size": 0.9, "mean_absolute_difference_in_changes_between_members_as_percent_of_their_mean_size": 33.3}, "CCSD(T) on a cluster against r²SCAN+rVV10": {"on_each_member's_sign": {"agree": 2, "disagree": 0}, "on_each_pair's_order": {"agree": 1, "disagree": 0}, "mean_difference": 0.155, "mean_absolute_difference_as_percent_of_the_mean_size": 9.1, "mean_absolute_difference_in_changes_between_members_as_percent_of_their_mean_size": 55.6}, "RPBE against r²SCAN+rVV10": {"on_each_member's_sign": {"agree": 2, "disagree": 0}, "on_each_pair's_order": {"agree": 1, "disagree": 0}, "mean_difference": 0.22, "mean_absolute_difference_as_percent_of_the_mean_size": 12.9, "mean_absolute_difference_in_changes_between_members_as_percent_of_their_mean_size": 0.0}}}, {"quantity": "the largest rise on the whole way from the reactants to the products, any desorption included, in eV", "methods_and_checks": ["Plane-wave PAW DFT on slabs in the DFT code, with no zero-point terms. A learned potential proposed the structures, r²SCAN+rVV10 converged them, and any other method is a single point on those. Where 17 saddles from the same search were set against experiments, mostly for small molecules on silicon and metals, r²SCAN+rVV10's energy from the gas was off by 0.38 eV on average (70% of their mean size), and too low in 16. Against seven measured activation energies of eliminations from silanes, halodisilanes and germanes in the gas, r²SCAN+rVV10 with zero-point terms was off by 0.18 eV on average (8%), and missed our mark on the changes between like reactions (0.28 eV off, or about 100% of their mean size). On those molecules ωB97M-V (7%) and CCSD(T) (5%) met our marks. The highest step of one atom's removal didn't predict the measured activation energies of eight whole etches of Si and SiO₂, and missed our mark. Three of those, all by halogens or their atoms, had a stage for which no path to a stable product was found, and the other five were off by 0.8 eV on average (about 80%). RPBE has no dispersion term, so can put a state that dispersion binds, as it does a large adsorbed molecule, far too high. The methods' agreement is therefore also counted without it. A value “on a cluster” is a hybrid's on the slab, corrected to the named method on a cluster that is cut from it, and so isn't independent of that hybrid's."], "members": [{"member": "0, (*O)₃SiF, bond to *O (a back bond)", "note": "Its own record lists a doubt.", "r²SCAN+rVV10": 1.66, "CCSD(T) on a cluster": 1.79, "HSE06-D3(BJ)": 1.76, "rev-vdW-DF2": 1.63, "RPBE": 1.88, "ωB97M-V": 1.66}, {"member": "1, (*O)₂SiF₂, bond to *O (a back bond)", "note": "Its own record lists a doubt.", "r²SCAN+rVV10": 1.75, "CCSD(T) on a cluster": 1.93, "HSE06-D3(BJ)": 1.88, "rev-vdW-DF2": 1.76, "RPBE": 1.97, "ωB97M-V": 1.78}], "agreement": {"margin": 0.03, "all methods but CCSD(T) on a cluster and RPBE": {"on_each_member's_sign": {"agree": 2, "disagree": 0}, "on_each_pair's_order": {"agree": 1, "disagree": 0}}, "all methods": {"on_each_member's_sign": {"agree": 2, "disagree": 0}, "on_each_pair's_order": {"agree": 1, "disagree": 0}}, "HSE06-D3(BJ) against r²SCAN+rVV10": {"on_each_member's_sign": {"agree": 2, "disagree": 0}, "on_each_pair's_order": {"agree": 1, "disagree": 0}, "mean_difference": 0.115, "mean_absolute_difference_as_percent_of_the_mean_size": 6.7, "mean_absolute_difference_in_changes_between_members_as_percent_of_their_mean_size": 33.3}, "rev-vdW-DF2 against r²SCAN+rVV10": {"on_each_member's_sign": {"agree": 2, "disagree": 0}, "on_each_pair's_order": {"agree": 1, "disagree": 0}, "mean_difference": -0.01, "mean_absolute_difference_as_percent_of_the_mean_size": 1.2, "mean_absolute_difference_in_changes_between_members_as_percent_of_their_mean_size": 44.4}, "ωB97M-V against r²SCAN+rVV10": {"on_each_member's_sign": {"agree": 2, "disagree": 0}, "on_each_pair's_order": {"agree": 1, "disagree": 0}, "mean_difference": 0.015, "mean_absolute_difference_as_percent_of_the_mean_size": 0.9, "mean_absolute_difference_in_changes_between_members_as_percent_of_their_mean_size": 33.3}, "CCSD(T) on a cluster against r²SCAN+rVV10": {"on_each_member's_sign": {"agree": 2, "disagree": 0}, "on_each_pair's_order": {"agree": 1, "disagree": 0}, "mean_difference": 0.155, "mean_absolute_difference_as_percent_of_the_mean_size": 9.1, "mean_absolute_difference_in_changes_between_members_as_percent_of_their_mean_size": 55.6}, "RPBE against r²SCAN+rVV10": {"on_each_member's_sign": {"agree": 2, "disagree": 0}, "on_each_pair's_order": {"agree": 1, "disagree": 0}, "mean_difference": 0.22, "mean_absolute_difference_as_percent_of_the_mean_size": 12.9, "mean_absolute_difference_in_changes_between_members_as_percent_of_their_mean_size": 0.0}}}, {"quantity": "the saddle's energy from the gas, in eV", "methods_and_checks": ["Plane-wave PAW DFT on slabs in the DFT code, with no zero-point terms. A learned potential proposed the structures, r²SCAN+rVV10 converged them, and any other method is a single point on those. Where 17 saddles from the same search were set against experiments, mostly for small molecules on silicon and metals, r²SCAN+rVV10's energy from the gas was off by 0.38 eV on average (70% of their mean size), and too low in 16. Against seven measured activation energies of eliminations from silanes, halodisilanes and germanes in the gas, r²SCAN+rVV10 with zero-point terms was off by 0.18 eV on average (8%), and missed our mark on the changes between like reactions (0.28 eV off, or about 100% of their mean size). On those molecules ωB97M-V (7%) and CCSD(T) (5%) met our marks. The highest step of one atom's removal didn't predict the measured activation energies of eight whole etches of Si and SiO₂, and missed our mark. Three of those, all by halogens or their atoms, had a stage for which no path to a stable product was found, and the other five were off by 0.8 eV on average (about 80%). RPBE has no dispersion term, so can put a state that dispersion binds, as it does a large adsorbed molecule, far too high. The methods' agreement is therefore also counted without it. A value “on a cluster” is a hybrid's on the slab, corrected to the named method on a cluster that is cut from it, and so isn't independent of that hybrid's."], "members": [{"member": "0, (*O)₃SiF, bond to *O (a back bond)", "note": "Its own record lists a doubt.", "r²SCAN+rVV10": 0.96, "CCSD(T) on a cluster": 1.19, "HSE06-D3(BJ)": 1.17, "rev-vdW-DF2": 1.04, "RPBE": 1.59, "ωB97M-V": 1.05}, {"member": "1, (*O)₂SiF₂, bond to *O (a back bond)", "note": "Its own record lists a doubt.", "r²SCAN+rVV10": 0.95, "CCSD(T) on a cluster": 1.22, "HSE06-D3(BJ)": 1.15, "rev-vdW-DF2": 1.03, "RPBE": 1.57, "ωB97M-V": 1.05}], "agreement": {"margin": 0.03, "all methods but CCSD(T) on a cluster and RPBE": {"on_each_member's_sign": {"agree": 2, "disagree": 0}, "on_each_pair's_order": {"agree": 0, "disagree": 0, "too_close_to_tell": 1}}, "all methods": {"on_each_member's_sign": {"agree": 2, "disagree": 0}, "on_each_pair's_order": {"agree": 0, "disagree": 0, "too_close_to_tell": 1}}, "HSE06-D3(BJ) against r²SCAN+rVV10": {"on_each_member's_sign": {"agree": 2, "disagree": 0}, "on_each_pair's_order": {"agree": 0, "disagree": 0, "too_close_to_tell": 1}, "mean_difference": 0.205, "mean_absolute_difference_as_percent_of_the_mean_size": 21.5, "mean_absolute_difference_in_changes_between_members_as_percent_of_their_mean_size": null}, "rev-vdW-DF2 against r²SCAN+rVV10": {"on_each_member's_sign": {"agree": 2, "disagree": 0}, "on_each_pair's_order": {"agree": 0, "disagree": 0, "too_close_to_tell": 1}, "mean_difference": 0.08, "mean_absolute_difference_as_percent_of_the_mean_size": 8.4, "mean_absolute_difference_in_changes_between_members_as_percent_of_their_mean_size": null}, "ωB97M-V against r²SCAN+rVV10": {"on_each_member's_sign": {"agree": 2, "disagree": 0}, "on_each_pair's_order": {"agree": 0, "disagree": 0, "too_close_to_tell": 1}, "mean_difference": 0.095, "mean_absolute_difference_as_percent_of_the_mean_size": 9.9, "mean_absolute_difference_in_changes_between_members_as_percent_of_their_mean_size": null}, "CCSD(T) on a cluster against r²SCAN+rVV10": {"on_each_member's_sign": {"agree": 2, "disagree": 0}, "on_each_pair's_order": {"agree": 0, "disagree": 0, "too_close_to_tell": 1}, "mean_difference": 0.25, "mean_absolute_difference_as_percent_of_the_mean_size": 26.2, "mean_absolute_difference_in_changes_between_members_as_percent_of_their_mean_size": null}, "RPBE against r²SCAN+rVV10": {"on_each_member's_sign": {"agree": 2, "disagree": 0}, "on_each_pair's_order": {"agree": 0, "disagree": 0, "too_close_to_tell": 1}, "mean_difference": 0.625, "mean_absolute_difference_as_percent_of_the_mean_size": 65.4, "mean_absolute_difference_in_changes_between_members_as_percent_of_their_mean_size": null}}}, {"quantity": "the adsorption energy, in eV", "methods_and_checks": ["Plane-wave PAW DFT on slabs in the DFT code, with no zero-point terms. A learned potential proposed the structures, r²SCAN+rVV10 converged them, and any other method is a single point on those. Where 17 saddles from the same search were set against experiments, mostly for small molecules on silicon and metals, r²SCAN+rVV10's energy from the gas was off by 0.38 eV on average (70% of their mean size), and too low in 16. Against seven measured activation energies of eliminations from silanes, halodisilanes and germanes in the gas, r²SCAN+rVV10 with zero-point terms was off by 0.18 eV on average (8%), and missed our mark on the changes between like reactions (0.28 eV off, or about 100% of their mean size). On those molecules ωB97M-V (7%) and CCSD(T) (5%) met our marks. The highest step of one atom's removal didn't predict the measured activation energies of eight whole etches of Si and SiO₂, and missed our mark. Three of those, all by halogens or their atoms, had a stage for which no path to a stable product was found, and the other five were off by 0.8 eV on average (about 80%). RPBE has no dispersion term, so can put a state that dispersion binds, as it does a large adsorbed molecule, far too high. The methods' agreement is therefore also counted without it. A value “on a cluster” is a hybrid's on the slab, corrected to the named method on a cluster that is cut from it, and so isn't independent of that hybrid's."], "members": [{"member": "0, (*O)₃SiF, bond to *O (a back bond)", "note": "Its own record lists a doubt.", "r²SCAN+rVV10": -0.69, "CCSD(T) on a cluster": -0.61, "HSE06-D3(BJ)": -0.59, "rev-vdW-DF2": -0.59, "RPBE": -0.29, "ωB97M-V": -0.62}, {"member": "1, (*O)₂SiF₂, bond to *O (a back bond)", "note": "Its own record lists a doubt.", "r²SCAN+rVV10": -0.8, "CCSD(T) on a cluster": -0.71, "HSE06-D3(BJ)": -0.74, "rev-vdW-DF2": -0.73, "RPBE": -0.4, "ωB97M-V": -0.73}], "agreement": {"margin": 0.03, "all methods but CCSD(T) on a cluster and RPBE": {"on_each_member's_sign": {"agree": 2, "disagree": 0}, "on_each_pair's_order": {"agree": 1, "disagree": 0}}, "all methods": {"on_each_member's_sign": {"agree": 2, "disagree": 0}, "on_each_pair's_order": {"agree": 1, "disagree": 0}}, "HSE06-D3(BJ) against r²SCAN+rVV10": {"on_each_member's_sign": {"agree": 2, "disagree": 0}, "on_each_pair's_order": {"agree": 1, "disagree": 0}, "mean_difference": 0.08, "mean_absolute_difference_as_percent_of_the_mean_size": 10.7, "mean_absolute_difference_in_changes_between_members_as_percent_of_their_mean_size": 36.4}, "rev-vdW-DF2 against r²SCAN+rVV10": {"on_each_member's_sign": {"agree": 2, "disagree": 0}, "on_each_pair's_order": {"agree": 1, "disagree": 0}, "mean_difference": 0.085, "mean_absolute_difference_as_percent_of_the_mean_size": 11.4, "mean_absolute_difference_in_changes_between_members_as_percent_of_their_mean_size": 27.3}, "ωB97M-V against r²SCAN+rVV10": {"on_each_member's_sign": {"agree": 2, "disagree": 0}, "on_each_pair's_order": {"agree": 1, "disagree": 0}, "mean_difference": 0.07, "mean_absolute_difference_as_percent_of_the_mean_size": 9.4, "mean_absolute_difference_in_changes_between_members_as_percent_of_their_mean_size": 0.0}, "CCSD(T) on a cluster against r²SCAN+rVV10": {"on_each_member's_sign": {"agree": 2, "disagree": 0}, "on_each_pair's_order": {"agree": 1, "disagree": 0}, "mean_difference": 0.085, "mean_absolute_difference_as_percent_of_the_mean_size": 11.4, "mean_absolute_difference_in_changes_between_members_as_percent_of_their_mean_size": 9.1}, "RPBE against r²SCAN+rVV10": {"on_each_member's_sign": {"agree": 2, "disagree": 0}, "on_each_pair's_order": {"agree": 1, "disagree": 0}, "mean_difference": 0.4, "mean_absolute_difference_as_percent_of_the_mean_size": 53.7, "mean_absolute_difference_in_changes_between_members_as_percent_of_their_mean_size": 0.0}}}, {"quantity": "the reaction energy, in eV", "methods_and_checks": ["Plane-wave PAW DFT on slabs in the DFT code, with no zero-point terms. A learned potential proposed the structures, r²SCAN+rVV10 converged them, and any other method is a single point on those. Where 17 saddles from the same search were set against experiments, mostly for small molecules on silicon and metals, r²SCAN+rVV10's energy from the gas was off by 0.38 eV on average (70% of their mean size), and too low in 16. Against seven measured activation energies of eliminations from silanes, halodisilanes and germanes in the gas, r²SCAN+rVV10 with zero-point terms was off by 0.18 eV on average (8%), and missed our mark on the changes between like reactions (0.28 eV off, or about 100% of their mean size). On those molecules ωB97M-V (7%) and CCSD(T) (5%) met our marks. The highest step of one atom's removal didn't predict the measured activation energies of eight whole etches of Si and SiO₂, and missed our mark. Three of those, all by halogens or their atoms, had a stage for which no path to a stable product was found, and the other five were off by 0.8 eV on average (about 80%). RPBE has no dispersion term, so can put a state that dispersion binds, as it does a large adsorbed molecule, far too high. The methods' agreement is therefore also counted without it. A value “on a cluster” is a hybrid's on the slab, corrected to the named method on a cluster that is cut from it, and so isn't independent of that hybrid's."], "members": [{"member": "0, (*O)₃SiF, bond to *O (a back bond)", "note": "Its own record lists a doubt. It's to the lowest product found. The path's own is -1.50 eV in r²SCAN+rVV10.", "r²SCAN+rVV10": -1.66, "CCSD(T) on a cluster": -1.6, "HSE06-D3(BJ)": -1.54, "rev-vdW-DF2": -1.53, "RPBE": -1.3, "ωB97M-V": -1.61}, {"member": "1, (*O)₂SiF₂, bond to *O (a back bond)", "note": "Its own record lists a doubt.", "r²SCAN+rVV10": -0.63, "CCSD(T) on a cluster": -0.54, "HSE06-D3(BJ)": -0.5, "rev-vdW-DF2": -0.52, "RPBE": -0.39, "ωB97M-V": -0.58}], "agreement": {"margin": 0.03, "all methods but CCSD(T) on a cluster and RPBE": {"on_each_member's_sign": {"agree": 2, "disagree": 0}, "on_each_pair's_order": {"agree": 1, "disagree": 0}}, "all methods": {"on_each_member's_sign": {"agree": 2, "disagree": 0}, "on_each_pair's_order": {"agree": 1, "disagree": 0}}, "HSE06-D3(BJ) against r²SCAN+rVV10": {"on_each_member's_sign": {"agree": 2, "disagree": 0}, "on_each_pair's_order": {"agree": 1, "disagree": 0}, "mean_difference": 0.125, "mean_absolute_difference_as_percent_of_the_mean_size": 10.9, "mean_absolute_difference_in_changes_between_members_as_percent_of_their_mean_size": 1.0}, "rev-vdW-DF2 against r²SCAN+rVV10": {"on_each_member's_sign": {"agree": 2, "disagree": 0}, "on_each_pair's_order": {"agree": 1, "disagree": 0}, "mean_difference": 0.12, "mean_absolute_difference_as_percent_of_the_mean_size": 10.5, "mean_absolute_difference_in_changes_between_members_as_percent_of_their_mean_size": 1.9}, "ωB97M-V against r²SCAN+rVV10": {"on_each_member's_sign": {"agree": 2, "disagree": 0}, "on_each_pair's_order": {"agree": 1, "disagree": 0}, "mean_difference": 0.05, "mean_absolute_difference_as_percent_of_the_mean_size": 4.4, "mean_absolute_difference_in_changes_between_members_as_percent_of_their_mean_size": 0.0}, "CCSD(T) on a cluster against r²SCAN+rVV10": {"on_each_member's_sign": {"agree": 2, "disagree": 0}, "on_each_pair's_order": {"agree": 1, "disagree": 0}, "mean_difference": 0.075, "mean_absolute_difference_as_percent_of_the_mean_size": 6.6, "mean_absolute_difference_in_changes_between_members_as_percent_of_their_mean_size": 2.9}, "RPBE against r²SCAN+rVV10": {"on_each_member's_sign": {"agree": 2, "disagree": 0}, "on_each_pair's_order": {"agree": 1, "disagree": 0}, "mean_difference": 0.3, "mean_absolute_difference_as_percent_of_the_mean_size": 26.2, "mean_absolute_difference_in_changes_between_members_as_percent_of_their_mean_size": 11.7}}}]}